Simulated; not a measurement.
{"formula": "Pd14ZnBi", "space_group": "P4/mmm", "property": "electric field gradients and quadrupole couplings", "method": {"name": "r²SCAN", "program": "our DFT code", "known_error": "In our tests on 74 crystals, 83 quadrupole couplings of various elements lay typically 10% from the measured ones, and within 25% four times in five, though small ones can be far off."}, "notes": ["The gradients are for atoms at rest. Vzz is the tensor's principal value of largest size. A coupling is the size of eQVzz/h, for the isotope's tabulated quadrupole moment Q (Stone, IAEA, INDC(NDS)-0833, 2021, and for Bi arXiv:2503.19488). A site's number counts its element's sites in the structure's order. The gradients are calculated with harder PAW data than usual, which can change the gradients at elements other than Bi by about a tenth.", "Spin–orbit coupling is left out, which can move the gradients at and beside Bi. In our tests it moved some heavy elements' by next to nothing, and Bi's in Bi₂Se₃ by over half."], "caution": "Some of these results are doubtful; see the notes after them.", "structure": {"cell": {"a": 5.644, "c": 7.713}, "sites": [["Pd", "1a", 0, 0, 0], ["Pd", "1c", 0.5, 0.5, 0], ["Pd", "2e", 0, 0.5, 0.5], ["Pd", "2f", 0, 0.5, 0], ["Pd", "8r", 0.2456, 0.2456, 0.2497], ["Zn", "1b", 0, 0, 0.5], ["Bi", "1d", 0.5, 0.5, 0.5]], "relaxed_in": "r²SCAN", "starting_structure": "a calculated one from the Alexandria database"}, "values": {"sites": {"Pd1": {"Vzz_1e21_V_per_m2": -2.86, "asymmetry": 0.0, "isotope": "105Pd", "quadrupole_coupling_size_MHz": 45.7, "highest_NQR_line_MHz": 13.7}, "Pd2": {"Vzz_1e21_V_per_m2": -2.78, "asymmetry": 0.0, "isotope": "105Pd", "quadrupole_coupling_size_MHz": 44.4, "highest_NQR_line_MHz": 13.3}, "Pd3": {"Vzz_1e21_V_per_m2": 5.23, "asymmetry": 0.6, "isotope": "105Pd", "quadrupole_coupling_size_MHz": 83.4, "highest_NQR_line_MHz": 23.6}, "Pd4": {"Vzz_1e21_V_per_m2": 0.85, "asymmetry": 0.63, "isotope": "105Pd", "quadrupole_coupling_size_MHz": 13.6, "highest_NQR_line_MHz": 3.83}, "Pd5": {"Vzz_1e21_V_per_m2": 3.03, "asymmetry": 0.35, "isotope": "105Pd", "quadrupole_coupling_size_MHz": 48.4, "highest_NQR_line_MHz": 14.2}, "Zn": {"Vzz_1e21_V_per_m2": -1.01, "asymmetry": 0.0, "isotope": "67Zn", "quadrupole_coupling_size_MHz": 2.99, "highest_NQR_line_MHz": 0.897}, "Bi": {"Vzz_1e21_V_per_m2": -6.6, "asymmetry": 0.0, "Vzz_axis": "along c", "isotope": "209Bi", "quadrupole_coupling_size_MHz": 67.3, "highest_NQR_line_MHz": 11.2}}}, "ground_state": {"method": "r²SCAN", "program": "our DFT code", "energy_above_hull_meV_per_atom": 21, "magnetic_order": "none"}, "notes_on_the_results": {"notes": ["By Löwdin's projections, Bi's p orbital along the axis of Vzz holds 1.02 electrons, and the two across it 1.00 each on average. These counts move charge from anions to cations, so they compare only between sites with like neighbours, and to about 0.03 electron. In our tests an imbalance of under 0.2 electron followed the gradient poorly.", "The gradient at Pd1, Pd2, Pd3, Pd4 and Pd5 is what is left of large parts that cancel. In our repeats of gradients over 0.3 × 10²¹ V/m² that passed our other checks, our DFT code's and VASP's sizes differed by over a quarter at 3 of 36 sites of Pd and 12 of 55 of Pt.", "At Pd1, Pd2, Pd3, Pd4, Pd5 and Zn, a coarser mesh of k-points may change the gradient by up to a quarter, or by 0.04 × 10²¹ V/m² where it is small."]}, "run_times": {"this_property": ["Our DFT code, r²SCAN single point with electric field gradients (16 atoms, 768 k-points, 800 eV cutoff): 46 s on 16 vCPUs (AMD EPYC).", "Our DFT code, r²SCAN single point with electric field gradients (16 atoms, 392 k-points, 800 eV cutoff): 3.5 min on 4 vCPUs (Intel Xeon).", "Our DFT code, r²SCAN single point (16 atoms, 864 k-points): 57 s on 16 vCPUs (Intel Xeon).", "Together these used 41 vCPU-minutes."]}}